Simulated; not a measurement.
{"formula": "BaNb2O3(PO4)2", "space_group": "R-3c", "property": "Seebeck coefficient against doping and temperature", "of": {"carriers": "electrons"}, "method": {"name": "Boltzmann equation at a constant relaxation time, on r²SCAN's bands with spin–orbit coupling", "program": "The DFT code and BoltzTraP2 26.3.1", "known_error": "In our only tests with gaps over 1 eV in r²SCAN, on three oxides and TiCoSb, whose gaps reach 2.2 eV, it fell short of all 14 measured coefficients, typically by a third. Our checks add no k-points between the lines that a note describes, so a value can occasionally be off by several times what they show, above all where many bands cross near an edge, as in a supercell."}, "notes": ["Each mass is that of one parabolic band with as many electrons and the same conductivity or Seebeck coefficient.", "While one sign of carrier conducts, the coefficient depends on how the relaxation time changes with energy, and not on its length. The second set of values has scattering in proportion to the density of states, which in doped crystals missed measurements by more, nearly always falling short, and sometimes had the wrong sign.", "Doping only moves the Fermi level in the static crystal's bands, which is crude at 10²¹ per cm³. Phonon drag and polarons are left out, and whether the crystal can be so doped or so heated isn't calculated.", "The remaining notes are on the crystal's structure and ground state.", "In a wide-gap oxide of Ti, V, Nb, Ta, Mo or W, the gap in r²SCAN is typically 0 to 15% below the measured edge of absorption, by our tests."], "caution": "Some of these results are doubtful; see the notes after them.", "structure": {"cell": {"a": 5.089, "c": 59.069}, "sites": [["Ba", "6b", 0, 0, 0], ["Nb", "12c", 0, 0, 0.0656], ["P", "12c", 0, 0, 0.2009], ["O", "12c", 0, 0, 0.1754], ["O", "18e", 0.3856, 0, 0.25], ["O", "36f", 0.0138, 0.4339, 0.3765]], "relaxed_in": "r²SCAN", "starting_structure": "a calculated one from the Materials Cloud three-dimensional crystals database, as copied in the data set Massive Atomic Diversity"}, "values": {"net_doping_per_cm3": [1e+18, 1e+19, 1e+20, 1e+21], "seebeck_coefficient_microvolt_per_K": {"300 K": [-742, -545, -352, -177], "600 K": [-810, -611, -413, -214], "900 K": [-832, -634, -436, -235]}, "seebeck_coefficient_with_scattering_by_density_of_states_microvolt_per_K": {"300 K": [-645, -447, -258, -138], "600 K": [-786, -588, -392, -211], "900 K": [-834, -636, -438, -244]}, "seebeck_coefficient_by_axis_microvolt_per_K": {"a": {"300 K": [-743, -545, -352, -177], "600 K": [-810, -612, -413, -214], "900 K": [-833, -634, -436, -235]}, "c": {"300 K": [-591, -394, -208, -81], "600 K": [-709, -511, -315, -130], "900 K": [-750, -551, -353, -157]}}, "conductivity_over_relaxation_time_1e18_per_ohm_m_s": {"300 K": [0.0085, 0.085, 0.85, 8.3], "600 K": [0.0079, 0.079, 0.79, 7.7], "900 K": [0.0074, 0.074, 0.73, 7.2]}, "conductivity_over_relaxation_time_by_axis_1e18_per_ohm_m_s": {"a": {"300 K": [0.013, 0.13, 1.3, 12], "600 K": [0.012, 0.12, 1.2, 12], "900 K": [0.011, 0.11, 1.1, 11]}, "c": {"300 K": [5.1e-05, 0.0005, 0.0041, 0.018], "600 K": [1.7e-05, 0.00017, 0.0016, 0.011], "900 K": [1e-05, 0.0001, 0.001, 0.0082]}}, "fermi_level_above_the_conduction_band_bottom_eV": {"300 K": [-0.15, -0.09, -0.02, 0.05], "600 K": [-0.36, -0.24, -0.12, 0.01], "900 K": [-0.58, -0.41, -0.23, -0.03]}, "conductivity_mass_in_electron_masses": {"300 K": [3.3, 3.3, 3.3, 3.4], "600 K": [3.6, 3.6, 3.6, 3.7], "900 K": [3.8, 3.8, 3.8, 3.9]}, "seebeck_mass_in_electron_masses": {"300 K": [6.9, 6.9, 7.1, 7.8], "600 K": [5.8, 5.8, 5.8, 5.4], "900 K": [4.6, 4.6, 4.6, 4.3]}, "highest_power_factor_over_relaxation_time_1e10_W_per_m_K2_s": {"300 K": 26, "600 K": 35, "900 K": 40}, "doping_at_that_power_factor_per_cm3": {"300 K": 1e+21, "600 K": 1e+21, "900 K": 1e+21}, "seebeck_coefficient_at_that_power_factor_microvolt_per_K": {"300 K": -177, "600 K": -214, "900 K": -235}, "gap_of_these_bands_eV": 3.09}, "ground_state": {"method": "r²SCAN", "program": "dft", "energy_above_hull_meV_per_atom": 0, "magnetic_order": "none"}, "notes_on_the_results": {"notes": ["The bands have a gap of 3.09 eV, against a gap of 3.12 eV without spin–orbit coupling.", "The sums count the calculated bands' states within 1.2 eV of the band edges, with BoltzTraP2's limit on the Fermi function's argument (fd._FD_XMAX) set to 60. For the second set, our script finds the mean squared velocity at each energy in bins of 0.005 meV, on up to eight randomly shifted k-meshes.", "BoltzTraP2 interpolated the bands from 545 k-points that symmetry leaves distinct, and misses further points near the edges by about 1 meV. The crystal's lattice planes lie up to 19.7 Å apart, so each k-point near a band edge was put on a line of 16 across the zone, at right angles to those planes. As a check, the sums were repeated with lines of half as many, and with a Fourier series that is smoother from one line to the next, each time with other random shifts. That changes the given tables of Seebeck coefficients and conductivities by 5% or less, with a coefficient's size taken as at least 86 μV/K and at most 500.", "The values without an axis are for grains of all orientations side by side. It can conduct under 5% as well along c as it does at best, so the coefficient there is of little use.", "The highest power factor is sought among the dopings of 10¹⁷ to 10²¹ per cm³ that give the coefficient the carriers' own sign, and leave the Fermi level within 0.5 eV of the gap. At 300, 600 and 900 K it is still rising at one of those limits."]}, "run_times": {"this_property": ["r²SCAN+SOC single point with band energies, 2 runs (32 atoms, 25 k-points): 28 s (bands at 16 k-points) and 72 s (bands at 72 k-points) on 16 vCPUs (AMD EPYC).", "r²SCAN+SOC single point with band energies, 3 runs (32 atoms, 25 k-points): from 1.7 min (bands at 163 k-points) to 4.4 min (bands at 164 k-points) on 16 vCPUs, summing to 10 min.", "BoltzTraP2, band interpolation and Boltzmann transport, 3 runs (32 atoms, 24 bands): from 38 s (277 irreducible k-points) to 73 s (545 irreducible k-points) on 4 vCPUs (AMD EPYC), summing to 3.0 min.", "Together these used 3.4 vCPU-hours."]}}